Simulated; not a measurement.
{"material": "amorphous Hf₀.₈Al₀.₂O₁.₉ on InP", "family": "amorphous insulators on silicon, germanium and other cubic channels", "design": {"channel": "InP", "host": "Hf", "guest": "Al", "share": 0.2, "nitrogen": 0}, "what": "one periodic stack of amorphous Hf₀.₈Al₀.₂O₁.₉ and InP(001), with two interfaces", "formula": "Al10Hf40In48O107P40", "method": "A stack is periodic, with two abrupt interfaces on InP(001), and has no native oxide, interlayer, hydrogen or fixed charge. Both of the channel's faces end in In. The insulator has just enough extra anions to take the electrons of the faces' cut bonds. The insulator was melted and quenched between the faces by the learned potential PET-MAD, with every mass set to 25 u, under restraints that keep the channel whole, its back bonds free of anions, the anions apart and the film unpolarised. Then r²SCAN relaxed it for up to about eight steps at one k-point, with the channel's inner planes held, and lined up the two sides by the potentials at their atoms. The insulator's edges are medians over 6 cells of the glass alone, which PET-MAD quenched and r²SCAN relaxed. They are from PBE0 with 1/ε∞ of exact exchange, in one snapshot of PET-MAD's zero-point and 300 K vibrations. The channel's edges are HSE06's at r²SCAN's lattice, with the valence edge raised as spin–orbit coupling raises r²SCAN's. The code is our DFT code, but for the channel's lattice and spin–orbit shift and the glass's ε∞, which are VASP's.", "check_against_measurements": {"summary": "This method failed its check, against internal photoemission from one group on 12 channels and photoemission from seven groups on silicon. Between channels, a change in the insulator's conduction edge over the channel's valence edge was 0.68 eV off (root mean square), where 0.5 was allowed and predicting no change gives 0.70. A change of insulator was 0.69 eV off for electrons, against 0.64, and 0.87 for holes, against 0.92. Without silica, both were about twice as far off as predicting no change. Against internal photoemission, the conduction edges of insulators other than silica lay 0.5 eV too low on silicon, on average, and 0.5 eV too high on germanium. Barriers for holes were 0.7 eV too high on average, and Al₂O₃'s and HfO₂'s on silicon 0.9 to 2.3 eV too high. Nine of the alloy channels weren't compared, SiGe among them. The channel's gap, which the barrier for electrons subtracts, is unchecked, as are the density, the permittivity and the bonds.", "properties": {}}, "caveats": ["The potential feels no long-range field, and it sets where the ions near the interface end up, and so the interface's dipole. Melting eight pairs again in r²SCAN moved their mean barriers by up to 0.7 eV, and the standard errors leave that out.", "A stack has a gap if r²SCAN gives it over 0.3 eV at its one k-point. The others are averaged in, and the mean is unsound if they are the majority.", "By our own rule, a cell is partly crystallised if its cations' strongest Bragg peak is over half a perfect crystal's. Glassy ones have 0.15 to 0.4 of it, and some lie between.", "The hybrid's gaps of these glasses can miss those of real films by about 2 eV either way. Silica's is 9.9 eV against a measured 8.9 (Afanas'ev and Stesmans, 2000)."], "this_stack": {"electron_barrier_ev": 2.821, "hole_barrier_ev": 2.24, "r2scan_gap_at_one_k_point_ev": 1.667}, "mean_of_all_stacks": {"electron_barrier_ev": 2.784, "hole_barrier_ev": 2.277, "percent_with_a_gap": 100.0}, "partly_crystallised": false, "strongest_bragg_peak_of_the_cations": 0.236, "mean_atom_of_the_channel_faces": {"bonds_to_insulator_anions": 2.375, "bonds_to_insulator_cations": 0.25, "bonds_along_the_face": 0.0, "share_with_under_four_bonds": 0.062}, "largest_force_left_ev_angstrom": 0.037, "quench_ps": 13.8, "structure_from_learned_potential": {"lattice_angstrom": [[11.81, 0.0, 0.0], [0.0, 11.81, 0.0], [0.0, 0.0, 32.022]], "sites_fractional": [["In", 0.9412, 0.959, 0.4707], ["In", 0.2779, 0.2658, 0.4626], ["In", 0.0247, 0.5202, 0.4705], ["In", 0.2536, 0.7632, 0.4538], ["In", 0.5201, 0.9806, 0.4507], ["In", 0.748, 0.2871, 0.4625], ["In", 0.4968, 0.5221, 0.4591], ["In", 0.7557, 0.6988, 0.4677], ["P", 0.1285, 0.3738, 0.4211], ["P", 0.3823, 0.1211, 0.4176], ["P", 0.1098, 0.8877, 0.4179], ["P", 0.3709, 0.6303, 0.41], ["P", 0.6184, 0.3876, 0.4127], ["P", 0.8637, 0.126, 0.4252], ["P", 0.6463, 0.8521, 0.4112], ["P", 0.8927, 0.6198, 0.4146], ["In", 0.9996, 0.2482, 0.3734], ["In", 0.2477, 0.0018, 0.3702], ["In", 0.0018, 0.7546, 0.3685], ["In", 0.2462, 0.4955, 0.3692], ["In", 0.5005, 0.2519, 0.369], ["In", 0.7514, 0.0005, 0.3697], ["In", 0.5028, 0.7528, 0.3669], ["In", 0.756, 0.5039, 0.3688], ["P", 0.125, 0.125, 0.3227], ["P", 0.375, 0.375, 0.3227], ["P", 0.125, 0.625, 0.3227], ["P", 0.375, 0.875, 0.3227], ["P", 0.625, 0.125, 0.3227], ["P", 0.875, 0.375, 0.3227], ["P", 0.625, 0.625, 0.3227], ["P", 0.875, 0.875, 0.3227], ["In", 0.0, 0.0, 0.2766], ["In", 0.25, 0.25, 0.2766], ["In", 0.0, 0.5, 0.2766], ["In", 0.25, 0.75, 0.2766], ["In", 0.5, 0.0, 0.2766], ["In", 0.75, 0.25, 0.2766], ["In", 0.5, 0.5, 0.2766], ["In", 0.75, 0.75, 0.2766], ["P", 0.125, 0.375, 0.2305], ["P", 0.375, 0.125, 0.2305], ["P", 0.125, 0.875, 0.2305], ["P", 0.375, 0.625, 0.2305], ["P", 0.625, 0.375, 0.2305], ["P", 0.875, 0.125, 0.2305], ["P", 0.625, 0.875, 0.2305], ["P", 0.875, 0.625, 0.2305], ["In", 0.0, 0.25, 0.1844], ["In", 0.25, 0.0, 0.1844], ["In", 0.0, 0.75, 0.1844], ["In", 0.25, 0.5, 0.1844], ["In", 0.5, 0.25, 0.1844], ["In", 0.75, 0.0, 0.1844], ["In", 0.5, 0.75, 0.1844], ["In", 0.75, 0.5, 0.1844], ["P", 0.125, 0.125, 0.1383], ["P", 0.375, 0.375, 0.1383], ["P", 0.125, 0.625, 0.1383], ["P", 0.375, 0.875, 0.1383], ["P", 0.625, 0.125, 0.1383], ["P", 0.875, 0.375, 0.1383], ["P", 0.625, 0.625, 0.1383], ["P", 0.875, 0.875, 0.1383], ["In", 0.9985, 0.0034, 0.0927], ["In", 0.254, 0.25, 0.0903], ["In", 0.9975, 0.4992, 0.0925], ["In", 0.2499, 0.7502, 0.0946], ["In", 0.5008, 0.0027, 0.0909], ["In", 0.7549, 0.2455, 0.09], ["In", 0.5, 0.4969, 0.0939], ["In", 0.7506, 0.7525, 0.0923], ["P", 0.119, 0.3754, 0.0457], ["P", 0.3908, 0.1373, 0.044], ["P", 0.1289, 0.8783, 0.0509], ["P", 0.3706, 0.6206, 0.0512], ["P", 0.6219, 0.3718, 0.0451], ["P", 0.8876, 0.1273, 0.04], ["P", 0.6254, 0.8723, 0.0442], ["P", 0.8911, 0.6371, 0.0442], ["In", 0.0594, 0.2149, 0.9958], ["In", 0.264, 0.997, 0.0081], ["In", 0.0311, 0.759, 0.9961], ["In", 0.2343, 0.5189, 0.0028], ["In", 0.4829, 0.2944, 0.9887], ["In", 0.7817, 0.9694, 0.0028], ["In", 0.4834, 0.7459, 0.0031], ["In", 0.7259, 0.5352, 0.0156], ["O", 0.3253, 0.0209, 0.7375], ["O", 0.1952, 0.1193, 0.6831], ["O", 0.015, 0.4395, 0.5331], ["O", 0.6484, 0.0174, 0.7739], ["Al", 0.4352, 0.3161, 0.7989], ["Hf", 0.1089, 0.8178, 0.8581], ["O", 0.9124, 0.8729, 0.9715], ["O", 0.2505, 0.2678, 0.5314], ["Al", 0.2508, 0.3431, 0.9383], ["O", 0.3265, 0.0044, 0.5537], ["O", 0.9729, 0.6777, 0.6943], ["O", 0.4795, 0.7441, 0.8287], ["O", 0.7544, 0.388, 0.7549], ["O", 0.5471, 0.8681, 0.9195], ["O", 0.3685, 0.1823, 0.7991], ["Hf", 0.4254, 0.8747, 0.5339], ["O", 0.889, 0.0956, 0.7642], ["O", 0.1087, 0.9638, 0.5917], ["Hf", 0.5358, 0.0838, 0.8092], ["O", 0.2518, 0.8197, 0.5179], ["O", 0.7405, 0.9938, 0.9403], ["O", 0.859, 0.4199, 0.4751], ["Hf", 0.1875, 0.4586, 0.7533], ["Hf", 0.6158, 0.8112, 0.8654], ["O", 0.8652, 0.4824, 0.6678], ["Hf", 0.0178, 0.2112, 0.7837], ["O", 0.3947, 0.0991, 0.6368], ["Hf", 0.1073, 0.33, 0.5668], ["O", 0.8761, 0.8306, 0.7416], ["O", 0.7708, 0.9869, 0.7084], ["Hf", 0.5487, 0.6305, 0.558], ["O", 0.8346, 0.3399, 0.5815], ["O", 0.9661, 0.7694, 0.8921], ["O", 0.4812, 0.3919, 0.8426], ["O", 0.5948, 0.6332, 0.8874], ["O", 0.2224, 0.4865, 0.9362], ["O", 0.1479, 0.0768, 0.9686], ["O", 0.2139, 0.8707, 0.6627], ["O", 0.0106, 0.8777, 0.5226], ["O", 0.1649, 0.6723, 0.9717], ["O", 0.8522, 0.6242, 0.7784], ["O", 0.5625, 0.9943, 0.5153], ["Hf", 0.9037, 0.1056, 0.6981], ["O", 0.418, 0.0402, 0.9236], ["Hf", 0.6437, 0.2983, 0.7261], ["O", 0.6168, 0.6154, 0.4949], ["O", 0.2383, 0.4794, 0.5665], ["O", 0.5031, 0.1669, 0.8654], ["O", 0.4093, 0.3732, 0.4823], ["O", 0.7073, 0.183, 0.8837], ["O", 0.549, 0.1507, 0.6988], ["O", 0.9288, 0.1044, 0.9141], ["Hf", 0.8597, 0.1559, 0.8592], ["O", 0.1252, 0.7482, 0.5741], ["O", 0.9702, 0.8206, 0.6259], ["Al", 0.3629, 0.8349, 0.8367], ["O", 0.351, 0.2787, 0.9081], ["O", 0.3193, 0.8231, 0.8906], ["O", 0.9927, 0.7878, 0.8129], ["Al", 0.4022, 0.8926, 0.9286], ["O", 0.4585, 0.2543, 0.5685], ["O", 0.1571, 0.6693, 0.8705], ["O", 0.3054, 0.5497, 0.7108], ["O", 0.5737, 0.2048, 0.9453], ["O", 0.0711, 0.9461, 0.8985], ["O", 0.0373, 0.1582, 0.8458], ["Hf", 0.8379, 0.4591, 0.5349], ["Hf", 0.6626, 0.0678, 0.6591], ["O", 0.3897, 0.7287, 0.5704], ["O", 0.5847, 0.6428, 0.6242], ["Hf", 0.1661, 0.9668, 0.7128], ["O", 0.3658, 0.8721, 0.9807], ["O", 0.4154, 0.7577, 0.6852], ["O", 0.1206, 0.0648, 0.7697], ["Hf", 0.9349, 0.7361, 0.5632], ["Hf", 0.6305, 0.318, 0.5813], ["O", 0.5982, 0.9176, 0.6507], ["O", 0.1344, 0.3291, 0.7851], ["O", 0.625, 0.633, 0.9797], ["Hf", 0.8655, 0.7065, 0.8463], ["O", 0.8344, 0.0359, 0.5516], ["Hf", 0.9986, 0.7057, 0.755], ["Hf", 0.7123, 0.9227, 0.539], ["Hf", 0.7902, 0.4483, 0.8128], ["O", 0.2288, 0.8761, 0.8163], ["O", 0.8904, 0.6301, 0.5153], ["O", 0.5176, 0.4567, 0.5742], ["O", 0.6931, 0.3378, 0.523], ["O", 0.4163, 0.9667, 0.818], ["O", 0.7895, 0.8691, 0.4878], ["O", 0.8384, 0.0153, 0.6397], ["Al", 0.5463, 0.5812, 0.9366], ["O", 0.0368, 0.3862, 0.6252], ["O", 0.1075, 0.4391, 0.6974], ["O", 0.9722, 0.1851, 0.643], ["Hf", 0.3318, 0.1505, 0.5838], ["Hf", 0.7482, 0.5748, 0.6284], ["O", 0.729, 0.7909, 0.8101], ["O", 0.3624, 0.4173, 0.769], ["O", 0.106, 0.585, 0.7738], ["Hf", 0.0233, 0.5533, 0.6553], ["Hf", 0.2531, 0.6427, 0.5451], ["O", 0.4152, 0.85, 0.4726], ["O", 0.6553, 0.1688, 0.6094], ["Hf", 0.2615, 0.7127, 0.6936], ["O", 0.5345, 0.4075, 0.706], ["O", 0.6329, 0.7237, 0.7282], ["Hf", 0.8675, 0.8499, 0.6762], ["O", 0.5627, 0.2484, 0.7798], ["Hf", 0.6016, 0.0571, 0.913], ["O", 0.3096, 0.3073, 0.6967], ["Hf", 0.581, 0.3173, 0.8901], ["Hf", 0.5076, 0.5658, 0.8404], ["Hf", 0.8542, 0.3296, 0.6418], ["O", 0.2464, 0.0909, 0.8659], ["O", 0.5819, 0.8012, 0.5493], ["O", 0.0277, 0.186, 0.5597], ["O", 0.7604, 0.7271, 0.66], ["O", 0.7183, 0.5575, 0.567], ["Hf", 0.2639, 0.0486, 0.8015], ["O", 0.6962, 0.4002, 0.8599], ["Hf", 0.2687, 0.637, 0.9139], ["Al", 0.1452, 0.8868, 0.5461], ["O", 0.1176, 0.2708, 0.935], ["Al", 0.369, 0.1455, 0.8895], ["O", 0.2137, 0.2529, 0.6129], ["O", 0.646, 0.5673, 0.8003], ["O", 0.1589, 0.6637, 0.6461], ["O", 0.167, 0.6241, 0.491], ["Al", 0.119, 0.8178, 0.6252], ["O", 0.8481, 0.9954, 0.8418], ["O", 0.012, 0.2346, 0.7183], ["O", 0.7679, 0.8004, 0.8898], ["Hf", 0.7987, 0.9531, 0.777], ["O", 0.4047, 0.57, 0.5203], ["O", 0.6133, 0.9812, 0.855], ["O", 0.8818, 0.2896, 0.8173], ["O", 0.9214, 0.5999, 0.6035], ["Al", 0.7091, 0.6783, 0.7705], ["O", 0.5484, 0.4322, 0.9362], ["O", 0.3647, 0.5733, 0.87], ["Hf", 0.5785, 0.761, 0.6717], ["Hf", 0.3723, 0.1421, 0.6943], ["O", 0.7692, 0.2203, 0.6854], ["O", 0.3189, 0.3514, 0.9884], ["Hf", 0.1012, 0.1145, 0.9031], ["O", 0.0051, 0.9682, 0.6941], ["O", 0.7933, 0.8064, 0.5732], ["Hf", 0.9595, 0.0603, 0.5921], ["Hf", 0.3803, 0.401, 0.5428], ["O", 0.6896, 0.4038, 0.6339], ["O", 0.1586, 0.7957, 0.7356], ["Hf", 0.1281, 0.2759, 0.6697], ["Al", 0.3942, 0.4287, 0.7137], ["O", 0.4198, 0.6547, 0.9492], ["Hf", 0.8905, 0.9186, 0.9109], ["O", 0.8728, 0.5473, 0.8543]]}, "structure_after_r2scan": {"lattice_angstrom": [[11.81, 0.0, 0.0], [0.0, 11.81, 0.0], [0.0, 0.0, 32.022]], "sites_fractional": [["In", 0.9162, 0.9702, 0.4803], ["In", 0.2737, 0.2604, 0.4617], ["In", 0.0181, 0.5177, 0.4686], ["In", 0.2442, 0.7663, 0.4529], ["In", 0.514, 0.9757, 0.4502], ["In", 0.7423, 0.2863, 0.461], ["In", 0.4902, 0.5188, 0.4576], ["In", 0.7475, 0.6967, 0.467], ["P", 0.1256, 0.3713, 0.4206], ["P", 0.38, 0.1186, 0.4166], ["P", 0.1027, 0.8964, 0.4194], ["P", 0.3641, 0.6306, 0.4101], ["P", 0.6148, 0.3885, 0.4113], ["P", 0.8582, 0.1235, 0.4256], ["P", 0.642, 0.849, 0.4107], ["P", 0.8899, 0.6224, 0.4143], ["In", 0.9974, 0.2454, 0.3735], ["In", 0.2436, 0.9968, 0.3705], ["In", 0.0039, 0.7582, 0.3698], ["In", 0.2442, 0.4934, 0.3691], ["In", 0.4987, 0.2499, 0.3687], ["In", 0.7492, 0.9975, 0.37], ["In", 0.4983, 0.7491, 0.3668], ["In", 0.7562, 0.5041, 0.3689], ["P", 0.125, 0.125, 0.3227], ["P", 0.375, 0.375, 0.3227], ["P", 0.125, 0.625, 0.3227], ["P", 0.375, 0.875, 0.3227], ["P", 0.625, 0.125, 0.3227], ["P", 0.875, 0.375, 0.3227], ["P", 0.625, 0.625, 0.3227], ["P", 0.875, 0.875, 0.3227], ["In", 0.0, 0.0, 0.2766], ["In", 0.25, 0.25, 0.2766], ["In", 0.0, 0.5, 0.2766], ["In", 0.25, 0.75, 0.2766], ["In", 0.5, 0.0, 0.2766], ["In", 0.75, 0.25, 0.2766], ["In", 0.5, 0.5, 0.2766], ["In", 0.75, 0.75, 0.2766], ["P", 0.125, 0.375, 0.2305], ["P", 0.375, 0.125, 0.2305], ["P", 0.125, 0.875, 0.2305], ["P", 0.375, 0.625, 0.2305], ["P", 0.625, 0.375, 0.2305], ["P", 0.875, 0.125, 0.2305], ["P", 0.625, 0.875, 0.2305], ["P", 0.875, 0.625, 0.2305], ["In", 0.0, 0.25, 0.1844], ["In", 0.25, 0.0, 0.1844], ["In", 0.0, 0.75, 0.1844], ["In", 0.25, 0.5, 0.1844], ["In", 0.5, 0.25, 0.1844], ["In", 0.75, 0.0, 0.1844], ["In", 0.5, 0.75, 0.1844], ["In", 0.75, 0.5, 0.1844], ["P", 0.125, 0.125, 0.1383], ["P", 0.375, 0.375, 0.1383], ["P", 0.125, 0.625, 0.1383], ["P", 0.375, 0.875, 0.1383], ["P", 0.625, 0.125, 0.1383], ["P", 0.875, 0.375, 0.1383], ["P", 0.625, 0.625, 0.1383], ["P", 0.875, 0.875, 0.1383], ["In", 0.9981, 0.0033, 0.0921], ["In", 0.2526, 0.251, 0.09], ["In", 0.9976, 0.4986, 0.0921], ["In", 0.2505, 0.7492, 0.0941], ["In", 0.5013, 0.0016, 0.0908], ["In", 0.7556, 0.245, 0.0899], ["In", 0.5006, 0.4964, 0.0934], ["In", 0.7505, 0.7525, 0.0918], ["P", 0.1174, 0.3741, 0.0442], ["P", 0.3875, 0.1342, 0.0437], ["P", 0.1272, 0.876, 0.05], ["P", 0.3699, 0.6187, 0.0501], ["P", 0.622, 0.3697, 0.0443], ["P", 0.8876, 0.1272, 0.0386], ["P", 0.6251, 0.8721, 0.043], ["P", 0.8912, 0.6374, 0.0436], ["In", 0.0607, 0.212, 0.9942], ["In", 0.261, 0.994, 0.0066], ["In", 0.0309, 0.756, 0.9949], ["In", 0.2341, 0.5172, 0.0009], ["In", 0.4806, 0.2856, 0.9904], ["In", 0.7815, 0.9691, 0.0009], ["In", 0.4832, 0.7443, 0.0024], ["In", 0.7279, 0.5328, 0.0147], ["O", 0.3154, 0.0086, 0.7348], ["O", 0.1873, 0.1121, 0.681], ["O", 0.007, 0.4443, 0.5321], ["O", 0.6417, 0.0121, 0.7713], ["Al", 0.4253, 0.3064, 0.7965], ["Hf", 0.1061, 0.8099, 0.8571], ["O", 0.9106, 0.8705, 0.9698], ["O", 0.2427, 0.2655, 0.53], ["Al", 0.2543, 0.339, 0.9373], ["O", 0.3335, 0.0059, 0.5535], ["O", 0.9657, 0.6759, 0.6923], ["O", 0.4815, 0.7389, 0.8281], ["O", 0.746, 0.3847, 0.7525], ["O", 0.5441, 0.8671, 0.9185], ["O", 0.3645, 0.1701, 0.7934], ["Hf", 0.417, 0.8714, 0.5332], ["O", 0.8788, 0.0914, 0.7612], ["O", 0.0931, 0.9826, 0.5797], ["Hf", 0.5303, 0.077, 0.8076], ["O", 0.2426, 0.8204, 0.5181], ["O", 0.7371, 0.993, 0.9381], ["O", 0.8532, 0.4183, 0.4737], ["Hf", 0.1783, 0.4509, 0.7522], ["Hf", 0.6112, 0.8066, 0.8646], ["O", 0.8541, 0.4757, 0.668], ["Hf", 0.0075, 0.2028, 0.7822], ["O", 0.3863, 0.0981, 0.6362], ["Hf", 0.1002, 0.3334, 0.5653], ["O", 0.8707, 0.8278, 0.7401], ["O", 0.763, 0.9806, 0.7048], ["Hf", 0.5405, 0.626, 0.5568], ["O", 0.8229, 0.3399, 0.5805], ["O", 0.9637, 0.7626, 0.891], ["O", 0.4595, 0.3807, 0.8413], ["O", 0.5995, 0.633, 0.8875], ["O", 0.2265, 0.4821, 0.9341], ["O", 0.1434, 0.0711, 0.9665], ["O", 0.2021, 0.8591, 0.6599], ["O", 0.9963, 0.8513, 0.5191], ["O", 0.1637, 0.6691, 0.9695], ["O", 0.8449, 0.6198, 0.7765], ["O", 0.5547, 0.9912, 0.5146], ["Hf", 0.8948, 0.1008, 0.6955], ["O", 0.4104, 0.0342, 0.9222], ["Hf", 0.6348, 0.2924, 0.7248], ["O", 0.6097, 0.6101, 0.4941], ["O", 0.2314, 0.4763, 0.5649], ["O", 0.4931, 0.1585, 0.8634], ["O", 0.4042, 0.3692, 0.4806], ["O", 0.6962, 0.1885, 0.8808], ["O", 0.5407, 0.1455, 0.6974], ["O", 0.9235, 0.1022, 0.9129], ["Hf", 0.8501, 0.1539, 0.8588], ["O", 0.1173, 0.7418, 0.5742], ["O", 0.9669, 0.8169, 0.6244], ["Al", 0.3616, 0.8257, 0.8349], ["O", 0.3573, 0.2737, 0.9081], ["O", 0.3162, 0.8189, 0.889], ["O", 0.9895, 0.781, 0.8118], ["Al", 0.3983, 0.8865, 0.9278], ["O", 0.4507, 0.2524, 0.5677], ["O", 0.1571, 0.6622, 0.8688], ["O", 0.2972, 0.5425, 0.7097], ["O", 0.5666, 0.1999, 0.9442], ["O", 0.0659, 0.9434, 0.8952], ["O", 0.0272, 0.1567, 0.8442], ["Hf", 0.8294, 0.4585, 0.5333], ["Hf", 0.6544, 0.0639, 0.6568], ["O", 0.3823, 0.7235, 0.5689], ["O", 0.5752, 0.6395, 0.6237], ["Hf", 0.1568, 0.9598, 0.7098], ["O", 0.3633, 0.869, 0.98], ["O", 0.4078, 0.7528, 0.6846], ["O", 0.1129, 0.0581, 0.7684], ["Hf", 0.9217, 0.7323, 0.5631], ["Hf", 0.6224, 0.3159, 0.5797], ["O", 0.5879, 0.915, 0.6469], ["O", 0.1219, 0.3221, 0.7829], ["O", 0.6238, 0.6299, 0.9797], ["Hf", 0.8611, 0.7017, 0.8454], ["O", 0.8398, 0.0307, 0.5416], ["Hf", 0.9916, 0.7022, 0.7535], ["Hf", 0.6987, 0.9203, 0.5403], ["Hf", 0.7773, 0.4448, 0.8107], ["O", 0.2261, 0.8659, 0.8146], ["O", 0.8727, 0.6285, 0.5155], ["O", 0.5092, 0.4538, 0.5727], ["O", 0.6838, 0.337, 0.5211], ["O", 0.4119, 0.9586, 0.8158], ["O", 0.7696, 0.8653, 0.489], ["O", 0.829, 0.0132, 0.6353], ["Al", 0.5468, 0.5808, 0.936], ["O", 0.027, 0.3832, 0.6238], ["O", 0.098, 0.431, 0.6966], ["O", 0.9638, 0.1831, 0.641], ["Hf", 0.3244, 0.1487, 0.583], ["Hf", 0.7372, 0.5695, 0.628], ["O", 0.7258, 0.7873, 0.8089], ["O", 0.3506, 0.4042, 0.7662], ["O", 0.0978, 0.5798, 0.7709], ["Hf", 0.0109, 0.5424, 0.6558], ["Hf", 0.2469, 0.638, 0.543], ["O", 0.4066, 0.8475, 0.4717], ["O", 0.6504, 0.1635, 0.6063], ["Hf", 0.2566, 0.7047, 0.6942], ["O", 0.525, 0.4003, 0.7048], ["O", 0.6286, 0.7304, 0.7267], ["Hf", 0.8601, 0.8454, 0.6741], ["O", 0.5578, 0.2444, 0.7791], ["Hf", 0.595, 0.0525, 0.9117], ["O", 0.3002, 0.3005, 0.6936], ["Hf", 0.5612, 0.3116, 0.8894], ["Hf", 0.5193, 0.5482, 0.8415], ["Hf", 0.8437, 0.3249, 0.6403], ["O", 0.2399, 0.0914, 0.863], ["O", 0.5749, 0.7965, 0.5478], ["O", 0.0093, 0.199, 0.5555], ["O", 0.7519, 0.7232, 0.6585], ["O", 0.7084, 0.5535, 0.567], ["Hf", 0.2584, 0.0376, 0.7991], ["O", 0.6612, 0.4159, 0.855], ["Hf", 0.2725, 0.6316, 0.9113], ["Al", 0.1261, 0.8756, 0.5444], ["O", 0.1215, 0.2659, 0.9329], ["Al", 0.3616, 0.1392, 0.8886], ["O", 0.2002, 0.2472, 0.6109], ["O", 0.6364, 0.5664, 0.7955], ["O", 0.1535, 0.6462, 0.6468], ["O", 0.1609, 0.6233, 0.4891], ["Al", 0.11, 0.7845, 0.6276], ["O", 0.8404, 0.9955, 0.8393], ["O", 0.0045, 0.2265, 0.7164], ["O", 0.7665, 0.7997, 0.8878], ["Hf", 0.7914, 0.9486, 0.7757], ["O", 0.3965, 0.5659, 0.5184], ["O", 0.61, 0.9783, 0.8537], ["O", 0.8672, 0.2867, 0.8166], ["O", 0.9114, 0.5947, 0.6039], ["Al", 0.7031, 0.679, 0.7685], ["O", 0.5408, 0.4324, 0.9334], ["O", 0.3717, 0.5736, 0.8681], ["Hf", 0.5711, 0.7602, 0.6701], ["Hf", 0.3642, 0.1358, 0.6939], ["O", 0.7596, 0.2148, 0.6835], ["O", 0.3187, 0.3483, 0.9876], ["Hf", 0.0948, 0.1116, 0.901], ["O", 0.996, 0.9638, 0.6917], ["O", 0.7842, 0.808, 0.5747], ["Hf", 0.9512, 0.0692, 0.5876], ["Hf", 0.3734, 0.3971, 0.5409], ["O", 0.6789, 0.3982, 0.6333], ["O", 0.1511, 0.7904, 0.7342], ["Hf", 0.1202, 0.2689, 0.6682], ["Al", 0.3842, 0.4203, 0.7118], ["O", 0.4206, 0.6566, 0.9477], ["Hf", 0.8875, 0.9142, 0.9096], ["O", 0.8605, 0.5414, 0.8527]]}, "definitions": "The barrier for holes is the channel's valence edge less the insulator's, and that for electrons is the insulator's conduction edge less the channel's. By our own rule, the glass's valence edge passes over one filled level for every 20 anions, which in oxides usually puts it 0.2 to 0.7 eV under the highest, and with nitrogen can put it further. Its conduction edge passes over up to as many empty levels that are spread over fewer than ten atoms.", "run_times": ["r²SCAN and HSE06 on the channel's crystal in our DFT code (8 atoms): 28 s on 16 vCPUs (AMD EPYC).", "melt, quench and vibrations of the glass with PET-MAD, 6 runs (116 atoms): 1,861 to 2,797 s each on 4 vCPUs (AMD EPYC).", "r²SCAN relaxation of the glass in our DFT code, 6 runs (116 atoms): 190 to 754 s each on 16 vCPUs (AMD EPYC, Intel Xeon).", "levels of the glass in our DFT code, once with HSE06 and twice with dielectric-dependent PBE0, 6 runs (116 atoms): 586 to 992 s each on 16 vCPUs (AMD EPYC, Intel Xeon).", "melt and quench of the insulator on the channel with PET-MAD, 10 runs (245 atoms): 903 to 2,531 s each on 16 vCPUs (AMD EPYC, Intel Xeon).", "r²SCAN relaxation of the stack in our DFT code, 10 runs (245 atoms): 271 to 1,148 s each on 16 vCPUs (AMD EPYC, Intel Xeon)."]}